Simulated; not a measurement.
{"material": "amorphous Hf₅₇Ta₂₉Zr₁₄ oxide", "nominal_atomic_percent": {"Hf": 18.12, "O": 68.2, "Ta": 9.22, "Zr": 4.45}, "how_its_cells_were_made": "The learned potential PET-MAD-S 1.6 cooled 6 melts of about 100 atoms (starting temperature 4300 to 4500 K) at 95 to 98 K/ps, with its pressure corrected to DFT's, to 45% of their starting temperature, and then to 300 K in a few ps. VASP, in r²SCAN+rVV10 without spin, then relaxed each glass's atoms and volume at 0 K. Springs kept the hot anions from pairing. So fast a quench leaves more disorder than a real glass has, and the composition may really crystallise or unmix.", "cells": 6, "density": {"method": "The volume that VASP's r²SCAN+rVV10 gave after the learned potential's quench.", "known_error": "It was 4% from the measured density (root mean square) in 45 oxide glasses and dense films.", "g_per_cm3": 8.27}, "thermal_conductivity": {"method": "Calculated by the harmonic theory of Allen and Feldman, in r²SCAN+rVV10 without spin, by our plane-wave PAW DFT code. That relaxed each cell's atoms again at its volume, to 0.003 eV/Å, and found its force constants by perturbation theory, at 500 eV and Γ. They were interpolated to 4×4×4 wavevectors, with the long-ranged forces of the Born charges. A mode's diffusivity sums its couplings to the others by the heat flux, and we gave that sum's delta function a Gaussian's standard deviation of 1.1 to 1.2 meV, which is four spacings of the lower half of the modes. The modes have Bose–Einstein statistics, and the structure is frozen at every temperature. Anharmonicity, the long free paths of sound waves, any electrons' heat and a film's interfaces are left out.", "known_error": "It usually reads low, and it failed its check on films. For about 55 bulk oxide glasses at room temperature, it gave a median 0.8 of the measured value, and 0.65 to 1.1 for eight in ten. About a quarter of those were measured as diffusivities, which we multiplied by our own heat capacities. For 19 oxide and nitride films the median was 0.8 too, but that range was 0.5 to 1.6, and it predicted the changes between one laboratory's films no better than assuming none. In–Zn and In–Ga–Zn oxides read 0.45 to 0.75, and no oxide of Hf or Zr could be checked. Other temperatures are nearly unchecked, and the cold values can be much lower still, as Si₃N₄'s was at 100 K.", "numerical_tests": "In tests on three to fourteen oxide cells each, other k-points, a higher cutoff or HSE06 moved the value at 300 K by under 2%. Twice the atoms moved Al₂O₃'s by 2%, and SiO₂'s by −1 ± 8%. VASP's force constants, with our own sum, agreed within 3% in two cells.", "at_300_k_w_per_m_k": 0.776, "its_standard_error_over_the_cells": 0.03, "by_cell_at_300_k_w_per_m_k": {"1": 0.882, "2": 0.813, "3": 0.785, "4": 0.816, "5": 0.706, "6": 0.651}, "thermal_diffusivity_at_300_k_mm2_per_s": 0.321, "by_temperature_w_per_m_k": {"100 K": 0.378, "150 K": 0.521, "200 K": 0.632, "250 K": 0.715, "300 K": 0.776, "400 K": 0.854, "500 K": 0.898, "600 K": 0.925}}, "minimum_thermal_conductivity": {"method": "Cahill and Pohl's formula, for comparison, with the speeds of sound from Voigt's averages of VASP's r²SCAN+rVV10 elastic constants. For those a learned potential proposed how the ions follow a strain.", "known_error": "For about 75 oxides and nitrides, the value at 300 K was a median 1.0 times the measured one, and 0.7 to 1.6 for eight in ten. Such cells' Young's moduli average about a fifth under the measured ones, so the speeds are probably a tenth low.", "longitudinal_and_transverse_speeds_km_per_s": [4.6, 2.44], "at_300_k_w_per_m_k": 0.87, "at_high_temperature_w_per_m_k": 0.96}, "thermodynamics": {"method": "Our harmonic sums over the same r²SCAN+rVV10 modes of our DFT code, at constant volume.", "known_error": "They weren't checked against measurements. They leave out anharmonicity, expansion, the glass transition and the configurational entropy.", "heat_capacity_j_per_g_k": {"100 K": 0.124, "150 K": 0.184, "200 K": 0.23, "250 K": 0.266, "300 K": 0.292, "400 K": 0.326, "500 K": 0.346, "600 K": 0.358}, "vibrational_entropy_at_300_k_j_per_k_and_mole_of_atoms": 20.2, "zero_point_energy_mev_per_atom": 69.2}, "vibrations": {"method": "Our sums over the same harmonic r²SCAN+rVV10 modes and Allen–Feldman diffusivities of our DFT code, with the cells pooled. A participation ratio is 1 where all atoms share a mode's energy equally.", "known_error": "They weren't checked against measurements. In four cells of various glasses, VASP's wavenumbers agreed within about 5 cm⁻¹ (root mean square). So small a cell describes the lowest band poorly, and overstates a localised mode's participation ratio.", "columns": ["per cent of the modes", "their mean diffusivity in mm²/s", "per cent of the conductivity at 300 K", "their mean participation ratio at Γ", "per cent of the infrared intensity at Γ, by the Born charges of every cell"], "by_wavenumber_per_cm": {"0 to 50": [2.1, 0.71, 6.1, 0.2, 0.1], "50 to 100": [8.1, 0.448, 14.8, 0.24, 0.5], "100 to 150": [9.8, 0.371, 14.7, 0.28, 1.4], "150 to 200": [8.9, 0.311, 10.8, 0.33, 2.6], "200 to 250": [8.4, 0.256, 8.1, 0.35, 5.1], "250 to 300": [7.4, 0.255, 6.8, 0.35, 9.8], "300 to 350": [6.7, 0.278, 6.4, 0.34, 12.1], "350 to 400": [6.7, 0.282, 6.0, 0.32, 11.8], "400 to 450": [6.8, 0.28, 5.7, 0.31, 10.1], "450 to 500": [6.4, 0.276, 4.9, 0.29, 10.8], "500 to 550": [5.6, 0.28, 4.0, 0.27, 8.9], "550 to 600": [4.8, 0.284, 3.1, 0.26, 5.4], "600 to 650": [4.7, 0.291, 2.8, 0.25, 6.4], "650 to 700": [3.5, 0.315, 2.0, 0.26, 5.3], "700 to 750": [2.9, 0.348, 1.7, 0.25, 3.4], "750 to 800": [2.6, 0.301, 1.2, 0.21, 2.4], "800 to 850": [2.1, 0.229, 0.6, 0.15, 1.7], "850 to 900": [1.4, 0.118, 0.2, 0.1, 1.1], "900 to 950": [1.0, 0.08, 0.1, 0.06, 0.9], "950 to 1000": [0.2, 0.057, 0.0, 0.07, 0.2]}}, "dielectric_response": {"method": "Perturbation theory in r²SCAN+rVV10 by our DFT code, on a shifted 2×2×2 mesh, with the ions' part from the harmonic modes at Γ. One soft mode can dominate that part in a cell, so these are medians over every cell.", "known_error": "These weren't themselves checked against measurements. In 356 oxide cells both constants were a median 2% above those of a method in VASP, whose static constant erred by about 25% against measured oxides. That one was 1.6 to 1.8 times too high for five of nine films with much La or Zr, and only 0.4 to 0.6 of the four highest measured constants, those of Nb₂O₅, SrTa₂O₆, LaLuO₃ and a bismuth borate.", "electronic_dielectric_constant": 4.44, "static_dielectric_constant": 20.3, "mean_born_charges_e": {"Hf": 5.1, "O": -2.51, "Ta": 5.9, "Zr": 5.21}}, "run_times": ["r²SCAN+rVV10 relaxation, perturbation theory with a field and Allen–Feldman sums in our DFT code, 6 runs (97 to 101 atoms): 573 to 794 s each on 16 vCPUs (AMD EPYC)."]}